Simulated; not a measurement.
{"formula": "Ca2Mg2PuN4", "space_group": "C2/m", "property": "magnetic ordering temperature, exchange couplings and magnons", "method": {"name": "r²SCAN fit to collinear orders' energies, with a classical Monte Carlo", "program": "The DFT code and UppASD 6.0.2", "known_error": "Our tests had too few crystals with such spins to give its error."}, "notes": ["The couplings are from the energies of collinear orders, with the relaxed crystal held. 14 runs were made, in cells of up to 36 atoms. The k-meshes have 36 to 80 points.", "The Curie–Weiss temperature is much rougher than an ordering temperature, and can have the wrong sign where couplings compete.", "With the same couplings, quantum spins S would have mean-field and Curie–Weiss temperatures (S + 1)/S times as large as these classical ones.", "The remaining notes are on the crystal's structure and ground state.", "A partly filled 5f shell has several states in r²SCAN, and a calculation can end in one that is up to 0.1 eV per atom above the lowest, with another gap and another ranking of the magnetic orders.", "r²SCAN puts the filled 5f levels of plutonium too high and the empty ones too low, so the real gap may be much wider than r²SCAN's.", "The ground state's two gaps alone don't show whether spin–orbit coupling has inverted the bands.", "With spin–orbit coupling a gap in r²SCAN is usually too narrow, unless the bands are inverted, so it needn't be nearer the real one than the gap without.", "r²SCAN can choose the wrong magnetic order, or give one to a crystal that really has none."], "caution": "Some of these results are doubtful; see the notes after them.", "structure": {"cell": {"a": 11.598, "b": 3.483, "c": 8.46, "beta": 127.02}, "sites": [["Ca", "4i", 0.1811, 0, 0.79], ["Mg", "4i", 0.3587, 0, 0.6275], ["Pu", "2a", 0, 0, 0], ["N", "4i", 0.2238, 0, 0.3156], ["N", "4i", 0.4251, 0, 0.1131]], "relaxed_in": "r²SCAN", "starting_structure": "a calculated one from the Alexandria database"}, "values": {"neel_temperature_K": null}, "ground_state": {"method": "r²SCAN", "program": "dft", "energy_above_hull_meV_per_atom": 29, "magnetic_order": "antiferromagnetic"}, "notes_on_the_results": {"notes": ["Because of the f moments of Pu, none of the figures below is given as a value.", "They are fitted to E = −Σ J e·e over pairs of unit vectors, so a positive J favours parallel spins. There are 4 couplings, out to 7.0 Å, which take in those of longer bonds. The fit misses the energies by 0.29 meV per spin, where those energies span 20 meV per spin. So large a misfit could hide weak couplings that matter, so the results are rough. The spins are Pu 4.0 μB, by the orders' net moments. Spin–orbit coupling is left out, and the functional describes the f moments of Pu badly, so what follows may be far from the truth.", "The chief couplings in meV, each with the first atom's number of such neighbours and how their spins lie: Pu–Pu −8.8 (2 at 3.48 Å, opposed), +0.7 (4 at 6.05 Å, half opposed), +0.9 (2 at 6.97 Å, parallel), +0.40 (4 at 7.01 Å, half opposed).", "All of one atom's couplings add up to: Pu +19.4 meV. In such a sum each counts as positive where it favours this order. In the model, parallel spins lie 15 meV per spin above this order, with the structure held.", "This order isn't quite stable in the model, but cooling it in UppASD finds nothing that is lower by a thousandth of its energy.", "In a classical Monte Carlo (UppASD) it orders at 4.5 K, against 75 K in mean field. In two directions or three the order has next to no stiffness against a slow twist, since its couplings are weak there, or cancel. The Monte Carlo's figure then rests on what little holds the order together, and on the shape of the sample that was simulated, so it isn't given as a value. Whether and where the real crystal orders would also depend on quantum fluctuations and on the anisotropy, which is left out. The Curie–Weiss temperature is −44 K for these classical spins.", "Magnons, by UppASD's linear spin-wave theory without anisotropy: their band is 12 meV wide, and long waves travel at 5.2 km/s in the fastest direction. The long waves' speed in the slowest direction couldn't be settled.", "The remaining notes are on the crystal's structure and ground state.", "The ground state's moments on plutonium are the spins alone, without the orbital moments that spin–orbit coupling brings. The real moments on plutonium, and their order, may be quite different, or they may vanish."]}, "run_times": {"this_property": ["r²SCAN single point, 14 runs (spin-polarised): from 40 s (18 atoms, 72 k-points) to 4.6 min (36 atoms, 48 k-points) on 16 vCPUs, summing to 22 min.", "UppASD, classical Heisenberg Monte Carlo temperature scan with the model's ground state and spin waves (2 spins and 12 couplings per cell, supercells of some thousands of spins): 21 s on 16 vCPUs (AMD EPYC).", "Together these used 6.0 vCPU-hours."]}}